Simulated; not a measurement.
{"formula": "C10H20F2N2O2Si2", "space_group": "P2_1/c", "property": "electric field gradients and quadrupole couplings", "method": {"name": "r²SCAN+rVV10", "program": "dft", "known_error": "In our tests on 74 crystals, 83 quadrupole couplings of various elements lay typically 10% from the measured ones, and within 25% four times in five, though small ones can be far off."}, "notes": ["The gradients are for atoms at rest. Vzz is the tensor's principal value of largest size. A coupling is the size of eQVzz/h, for the isotope's tabulated quadrupole moment Q (Stone, IAEA, INDC(NDS)-0833, 2021). A site's number counts its element's sites in the structure's order.", "Our tests had no ²H, and no ¹⁴N in a molecule. Where water or a CH₃, NH₃ or NH₄ group turns, a measured coupling is an average, and can be far smaller.", "The remaining notes are on the crystal's structure and ground state.", "In a crystal of molecules, the gap in r²SCAN+rVV10 was typically 35 to 45% narrower than by G₀W₀ in our tests."], "caution": "Some of these results are doubtful; see the notes after them.", "structure": {"cell": {"a": 6.97, "b": 9.552, "c": 10.264, "beta": 88.34}, "sites": [["N", "4e", 0.0174, 0.0594, 0.1231], ["H", "4e", 0.0615, 0.2469, 0.2218], ["H", "4e", 0.1294, 0.0879, 0.5469], ["H", "4e", 0.1386, 0.096, 0.3039], ["H", "4e", 0.2167, 0.1731, 0.0116], ["H", "4e", 0.325, 0.4952, -0.0332], ["H", "4e", 0.363, 0.666, 0.7619], ["H", "4e", 0.3064, 0.0168, 0.079], ["H", "4e", 0.3621, 0.1026, 0.6107], ["H", "4e", 0.4681, 0.697, 0.6065], ["H", "4e", 0.5322, 0.6988, 0.2414], ["Si", "4e", 0.2122, 0.631, 0.1577], ["C", "4e", 0.0241, 0.1377, 0.2442], ["C", "4e", 0.1528, 0.5095, 0.4073], ["C", "4e", 0.1813, 0.0636, 0.0338], ["C", "4e", 0.2638, 0.468, 0.0627], ["C", "4e", 0.4135, 0.7484, 0.695], ["O", "4e", 0.2923, 0.5208, 0.3285], ["F", "4e", 0.1203, 0.7264, 0.0365]], "relaxed_in": "r²SCAN+rVV10", "starting_structure": "a measured one from the Crystallography Open Database"}, "values": {"sites": {"N": {"Vzz_1e21_V_per_m2": -8.16, "asymmetry": 0.13, "Vzz_axis": "at 85° to its shortest bond (to C)", "isotope": "14N", "quadrupole_coupling_size_MHz": 4.03, "highest_NQR_line_MHz": 3.16}, "H1": {"Vzz_1e21_V_per_m2": 2.71, "asymmetry": 0.1, "isotope": "2H", "quadrupole_coupling_size_MHz": 0.187, "highest_NQR_line_MHz": 0.145}, "H2": {"Vzz_1e21_V_per_m2": 2.77, "asymmetry": 0.03, "isotope": "2H", "quadrupole_coupling_size_MHz": 0.191, "highest_NQR_line_MHz": 0.145}, "H3": {"Vzz_1e21_V_per_m2": 2.74, "asymmetry": 0.1, "isotope": "2H", "quadrupole_coupling_size_MHz": 0.189, "highest_NQR_line_MHz": 0.146}, "H4": {"Vzz_1e21_V_per_m2": 2.6, "asymmetry": 0.08, "isotope": "2H", "quadrupole_coupling_size_MHz": 0.18, "highest_NQR_line_MHz": 0.138}, "H5": {"Vzz_1e21_V_per_m2": 2.88, "asymmetry": 0.03, "isotope": "2H", "quadrupole_coupling_size_MHz": 0.199, "highest_NQR_line_MHz": 0.151}, "H6": {"Vzz_1e21_V_per_m2": 2.86, "asymmetry": 0.03, "isotope": "2H", "quadrupole_coupling_size_MHz": 0.198, "highest_NQR_line_MHz": 0.15}, "H7": {"Vzz_1e21_V_per_m2": 2.61, "asymmetry": 0.08, "isotope": "2H", "quadrupole_coupling_size_MHz": 0.18, "highest_NQR_line_MHz": 0.139}, "H8": {"Vzz_1e21_V_per_m2": 2.88, "asymmetry": 0.03, "isotope": "2H", "quadrupole_coupling_size_MHz": 0.199, "highest_NQR_line_MHz": 0.151}, "H9": {"Vzz_1e21_V_per_m2": 2.89, "asymmetry": 0.04, "isotope": "2H", "quadrupole_coupling_size_MHz": 0.2, "highest_NQR_line_MHz": 0.152}, "H10": {"Vzz_1e21_V_per_m2": 2.92, "asymmetry": 0.03, "isotope": "2H", "quadrupole_coupling_size_MHz": 0.202, "highest_NQR_line_MHz": 0.153}, "Si": {"Vzz_1e21_V_per_m2": 8.43, "asymmetry": 0.28}, "C1": {"Vzz_1e21_V_per_m2": 3.75, "asymmetry": 0.65}, "C2": {"Vzz_1e21_V_per_m2": 3.32, "asymmetry": 0.43}, "C3": {"Vzz_1e21_V_per_m2": 2.83, "asymmetry": 0.39}, "C4": {"Vzz_1e21_V_per_m2": -1.02, "asymmetry": 0.26}, "C5": {"Vzz_1e21_V_per_m2": -1.15, "asymmetry": 0.38}, "O": {"Vzz_1e21_V_per_m2": 10.2, "asymmetry": 0.97, "isotope": "17O", "quadrupole_coupling_size_MHz": 6.3, "highest_NQR_line_MHz": 1.67}, "F": {"Vzz_1e21_V_per_m2": 9.85, "asymmetry": 0.07}}}, "ground_state": {"method": "r²SCAN+rVV10", "program": "dft", "energy_above_hull_meV_per_atom": 235, "magnetic_order": "none"}, "notes_on_the_results": {"notes": ["Among the atoms of N, Vzz lies along 2 different directions.", "By Löwdin's projections, N's p orbital along the axis of Vzz holds 1.54 electrons, and the two across it 1.18 each on average. These counts move charge from anions to cations, so they compare only between sites with like neighbours, and to about 0.03 electron. In our tests such counts followed large changes of a gradient, but not always those of about 10%.", "Where the asymmetry is near 1, Vzz's sign and axis say little.", "The remaining notes are on the crystal's structure and ground state.", "The crystal's relaxation moved far from the starting structure.", "Its volume ends 8% smaller and its cell's b ends 8% shorter than in the measured structure from which it began. The calculation leaves out thermal and zero-point expansion."]}, "run_times": {"this_property": ["r²SCAN+rVV10 single point with electric field gradients (76 atoms, 60 k-points): 36 s on 16 vCPUs (Intel Xeon).", "r²SCAN+rVV10 single point (76 atoms, 60 k-points): 25 s on 16 vCPUs (AMD EPYC).", "Together these used 16 vCPU-minutes."]}}